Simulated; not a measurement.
{"formula": "Y2Ni4PtGe3", "space_group": "P-4m2", "property": "orbital make-up of the electronic states", "method": {"name": "r²SCAN, with Löwdin's projections of the states", "program": "our DFT code", "known_error": "In our tests on 61 crystals, our DFT code and VASP agreed within 0.05 eV on a centre and 1 point on a share nine times in ten, but another choice of orbitals often changes a share by 10 to 60% of itself, and typically moves a centre by 0.1 eV, or by 0.3 for an early metal's d and 0.7 for a metal's p."}, "notes": ["Our DFT code projects the states on free atoms' orbitals, made orthogonal by Löwdin's method, and our own script averages over energy, so counts and shares are approximate.", "A shell's centre is the mean energy of the middle 80% of its filled states, over all its element's atoms, and its marks are the means around their 10% and 90% points. Its count includes its share of the bonds, so a formally empty shell has one too.", "Energies are from the Fermi level, and states are counted down to −12 eV, or −17 for Y 4d, Ge 4s and Ge 4p. A shell may have gaps between its marks, so its centre is a mean and needn't be a level. Weight in a distant band can pull a mark far out, and the centre too.", "Densities of states are of both spins, and are converged to about 5%, except beside narrow peaks and in dips. Those at the Fermi level are averaged over about 0.1 eV, so beside a steep edge they take in its tail.", "The rest of the states lies in shells that aren't named, such as most elements' outer s, or in no orbital, as between the atoms. Most metals' empty p shells aren't projected on, so their neighbours' counts and shares take in part of that weight.", "The d shell of Y is wide enough to take in part of the neighbours' states, so its weight in the filled states and at the Fermi level can be too high.", "These states are calculated without spin–orbit coupling, which would split Pt 5d."], "structure": {"cell": {"a": 4.002, "c": 9.948}, "sites": [["Y", "2g", 0, 0.5, 0.2506], ["Ni", "1a", 0, 0, 0], ["Ni", "1b", 0.5, 0.5, 0], ["Ni", "2g", 0, 0.5, 0.6436], ["Pt", "1c", 0.5, 0.5, 0.5], ["Ge", "1d", 0, 0, 0.5], ["Ge", "2g", 0, 0.5, 0.8742]], "relaxed_in": "r²SCAN", "starting_structure": "a calculated one from the Alexandria database"}, "values": {"filled_shells": {"Y 4d": {"electrons_per_atom": 2.1, "centre_eV": -2.81, "lower_mark_eV": -7.7, "upper_mark_eV": -0.4}, "Ni 3d": {"electrons_per_atom": 8.9, "centre_eV": -2.04, "lower_mark_eV": -3.7, "upper_mark_eV": -0.8}, "Pt 5d": {"electrons_per_atom": 9.0, "centre_eV": -3.72, "lower_mark_eV": -5.2, "upper_mark_eV": -1.0}, "Ge 4s": {"electrons_per_atom": 1.4, "centre_eV": -9.36, "lower_mark_eV": -10.6, "upper_mark_eV": -4.6}, "Ge 4p": {"electrons_per_atom": 3.1, "centre_eV": -3.63, "lower_mark_eV": -5.7, "upper_mark_eV": -0.9}}, "states_at_the_fermi_level_per_eV_per_atom": 0.66, "mean_states_per_eV_per_atom_in_ranges_from_the_fermi_level": {"−1.5 to 0 eV": 1.0, "−0.3 to 0 eV": 0.78, "0 to 0.3 eV": 0.63, "0 to 1.5 eV": 0.47}, "shares_at_the_fermi_level_percent": {"Ni 3d": 44, "Ge 4p": 20, "Y 4d": 18, "Pt 5d": 8, "Ge 4s": 2, "the rest": 8}, "states_at_the_fermi_level_per_eV_per_atom_of_its_element": {"Y 4d": 0.6, "Ni 3d": 0.72, "Pt 5d": 0.5, "Ge 4s": 0.044, "Ge 4p": 0.45}}, "ground_state": {"method": "r²SCAN", "program": "our DFT code", "energy_above_hull_meV_per_atom": 72, "magnetic_order": "none"}, "notes_on_the_results": {"notes": ["Within 1.5 eV of the Fermi level the density of states, per eV and atom and averaged over about 0.1 eV, is highest (2.04) at −1.40 eV. It stays above half of that from −2.48 to −1.18 eV, which reaches beyond those 1.5 eV. Within 1.5 eV of the Fermi level it is lowest (0.32) at +1.15 eV."]}, "run_times": {"this_property": ["Our DFT code, r²SCAN single point with density of states (10 atoms, 324 k-points, 1,792-point k-mesh for the density of states): 29 s on 16 vCPUs (AMD EPYC)."]}}